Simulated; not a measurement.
{"subject": "Diffusion of one Si adatom on Pt(100)", "series": ["Adatoms on Pt(100), in which the adatom changes", "Si adatoms on metals' fcc (100) faces, in which the substrate's metal changes"], "substrate": "The cell has Pt₈₀ and one adatom, in 11.10 × 11.10 Å at 90°, and is 23.4 Å high. It was cut from the fcc crystal (a = 3.926 Å in r²SCAN+rVV10), with close-packed rows along x, and its lowest 32 atoms are held. The clean slab was relaxed in each semilocal method, also from one random shake, which found nothing lower by over 0.02 eV. No other reconstruction was tried, whatever the real face does.", "method": {"r²SCAN+rVV10": "Plane-wave PAW in the DFT code, with a cutoff of 570 eV (the middle of a smooth one), 3 × 3 k-points centred on Γ, Gaussian smearing of 0.15 eV extrapolated to zero, and a dipole correction. Sites and saddles were run without spin, unless a test of each found a lower magnetic state. Each site and saddle is converged to 0.03 eV/Å on DFT's own forces, and each saddle's DFT curvature along its path is negative or nearly zero, unless a doubt says otherwise. Forces had an SCF tolerance of 1e-6 eV an atom, which is looser than the default. Each energy had the default, and the program's search for lower electronic states.", "PBEsol": "Converged in the same way at its own lattice constant (-0.2%), with a cutoff of 420 eV. Its points began at r²SCAN+rVV10's, and it had no search of its own for other sites or paths.", "RPBE": "Converged in the same way at its own lattice constant (+1.7%), with a cutoff of 420 eV. Its points began at r²SCAN+rVV10's, and it had no search of its own for other sites or paths.", "search": "The learned potential PET-MAD-S v1.6.0, corrected to this case's 7 r²SCAN+rVV10 points, proposed the structures. From 5 unlike places it found 1 site and traced 1 path between sites. Exchange with the surface's atoms isn't covered. Every energy here is DFT's, but which sites a saddle joins, and the stability of each point in other directions, rest on that corrected potential.", "left_out": "The energies have no zero-point or thermal part, and no spin–orbit coupling. The cell is neutral, and the surface has no defects but those named."}, "known_errors": ["Against 87 measured barriers on flat faces, mostly of metals, r²SCAN+rVV10's median error is 26% (0.08 eV), more often too high than too low, which misses our mark of 20%. Between cases that share an adatom or a substrate and differ by over 0.1 eV, it has the right order in 169 of 186 pairs, with a mean error of 47% of the mean difference. The measurements have errors too, and those of different laboratories sometimes differ severalfold. On the 67 that all three have, the median errors are 25% in r²SCAN+rVV10, 26% in PBEsol and 19% in RPBE.", "Against 26 measured adsorption energies of metal atoms, nearly all on metals, r²SCAN+rVV10's median error is 26% (0.53 eV; always guessing the measured median gives 15%), and it binds too strongly in 21. That misses our mark of 10%.", "A harder search from other starts, begun on another potential, was made for 24 random cases of this sort. It changed none of 31 barriers by over 0.03 eV, and 2 more had a value in only one of the searches. Rearranged structures are only met by chance, and it met one over 0.1 eV below the usual search's lowest in 1 of those cases. In one its lowest site was 1.6 eV (20%) higher.", "In 15 random cases on flat metals, two more layers with a finer k-mesh and more vacuum changed barriers by a mean of 0.01 eV (2% of their mean size) and at most 0.03 eV, and adsorption energies by a mean of 0.04 eV (1% or less of their mean size) and at most 0.14 eV. In 1 case the larger cell gave no barrier. In one more the two cells' lowest sites were unlike structures, 2.8 eV apart.", "In 11 random cases on flat metals, a wider cell changed barriers by a mean of 0.01 eV (3% of their mean size) and at most 0.07 eV, and adsorption energies by a mean of 0.04 eV (1% of their mean size) and at most 0.11 eV. In one more the two cells' lowest sites were unlike structures, 1.1 eV apart."], "meanings": "An adsorption energy is from the clean slab and the free atom, and is negative where the atom binds. A barrier for hopping is the highest saddle on the lowest route that was found from the adatom's lowest site to a copy of it, less that site's energy. A structure counts as rearranged, and not as a site, if an atom of the slab has left its place, or if the adatom lies over 2 Å below where it would touch the slab from above (by covalent radii).", "energies_eV": {"barrier for hopping, in the easiest direction": {"r²SCAN+rVV10": 1.584, "PBEsol": 1.569, "RPBE": 1.458}, "adsorption energy": {"r²SCAN+rVV10": -7.761, "PBEsol": -7.813, "RPBE": -6.825}}, "agreement_between_methods": ["The barrier for hopping spans 0.126 eV among these 3 methods, or 8% of their mean size.", "The adsorption energy spans 0.988 eV among these 3 methods, or 13% of their mean size.", "They agree on the sign of each energy that more than one of them gives."], "rates_per_second": {"about": "At 25, 100, 250 and 400 °C, for crossing one copy of that saddle from the site that its barrier counts from, by transition-state theory with no tunnelling or recrossing. Every method takes r²SCAN+rVV10's prefactors, which treat the adatom alone, on a held slab, as a quantum harmonic oscillator. The prefactors haven't been checked against measurements, and an error of 0.1 eV in a barrier changes a rate 49-fold at 25 °C and 5.6-fold at 400 °C.", "hopping, in the easiest direction": {"prefactor": "1.0e13, 9.6e12, 9.3e12, 9.2e12 (from vibrations of 7.5, 11.0 and 11.0 THz at the site, and 9.0 and 11.1 THz across the saddle)", "r²SCAN+rVV10": "1.7e-14, 3.9e-9, 5.1e-3, 1.3e1", "PBEsol": "3.0e-14, 6.2e-9, 7.2e-3, 1.6e1", "RPBE": "2.3e-12, 2.0e-7, 8.4e-2, 1.1e2", "fastest_over_slowest": "1.3e2, 50, 16, 8.8"}}, "routes_in_r²SCAN+rVV10": {"barrier for hopping, in the easiest direction": "Routes of this height span the whole plane. On the corrected potential one of them has 1 move, of 2.8 Å, and advances by (-2.8, 0.0) Å."}, "sites_and_saddles_in_r²SCAN+rVV10": {"lowest site": {"place": "a fourfold hollow", "nearest_neighbours_A": "4 Pt at 2.30", "height_over_the_clean_slab's_outermost_atom_A": 1.08, "most_displaced_atom_of_the_slab": "Pt, by 0.22 Å", "adatom's_Bader_charge_e": 1.63, "adatom's_Hirshfeld_moment_muB": 0.0, "change_in_the_work_function_eV": -0.11, "atoms_around_the_adatom_A": "Si 0.00 0.00 0.00; Pt 1.49 1.49 -0.92; Pt -1.49 -1.49 -0.92; Pt 1.49 -1.49 -0.92; Pt -1.49 1.49 -0.92; Pt 0.00 0.00 -2.91; Pt 0.00 2.75 -2.96; Pt 2.75 0.00 -2.96; Pt -2.75 0.00 -2.96; Pt 0.00 -2.75 -2.96"}, "saddle of the hop": {"energy_over_the_lowest_site_eV": 1.584, "place": "a bridge", "nearest_neighbours_A": "2 Pt at 2.24", "height_over_the_clean_slab's_outermost_atom_A": 1.82, "most_displaced_atom_of_the_slab": "Pt, by 0.17 Å", "adatom's_Bader_charge_e": 1.27, "adatom's_Hirshfeld_moment_muB": 0.0, "change_in_the_work_function_eV": -0.21, "adatom's_rough_share_of_the_motion_along_the_path": 0.95, "atoms_around_the_adatom_A": "Si 0.00 0.00 0.00; Pt 0.00 -1.48 -1.68; Pt 0.00 1.48 -1.68; Pt -2.79 1.40 -1.81; Pt 2.79 -1.39 -1.81; Pt 2.79 1.40 -1.81; Pt -2.79 -1.39 -1.81; Pt -1.37 0.00 -3.70; Pt 1.37 0.00 -3.70"}}, "clean_surface": {"work_function_eV": {"r²SCAN+rVV10": 5.83, "PBEsol": 5.8, "RPBE": 5.51}, "top_layer's_d_band_centre_from_the_Fermi_level_eV": {"r²SCAN+rVV10": {"Pt": -2.22}}}, "free_atom": {"moment_muB": {"r²SCAN+rVV10": 2.0, "PBEsol": 2.0, "RPBE": 2.0}}, "run_times": ["r²SCAN+rVV10 relaxation of a bulk metal in the DFT code (1 atoms): 10 s on 8 vCPUs (AMD EPYC).", "r²SCAN+rVV10 relaxation of a clean slab (80 atoms): 942 s on 16 vCPUs (AMD EPYC).", "search for sites and paths on the learned potential PET-MAD-S v1.6.0 (81 atoms): 109 s on 8 vCPUs (Intel Xeon).", "r²SCAN+rVV10 single points that steer the search in the DFT code (81 atoms): 16 s on one H100.", "search for sites and paths on the learned potential PET-MAD-S v1.6.0, corrected to the DFT points so far, 2 runs (81 atoms): 106 to 172 s each on 8 vCPUs (Intel Xeon).", "r²SCAN+rVV10 points that settle a minimum, and its search for lower states, in the DFT code (81 atoms): 59 s on one H100.", "r²SCAN+rVV10 points that settle a saddle, and its search for lower states, in the DFT code (81 atoms): 62 s on one H100.", "r²SCAN+rVV10 single point of a clean slab, with the search for lower states, in the DFT code (80 atoms): 872 s on 16 vCPUs (AMD EPYC).", "r²SCAN+rVV10 states of a free atom in the DFT code (1 atoms): 167 s on 8 vCPUs (AMD EPYC).", "r²SCAN+rVV10 single points for the adatom's vibrations in the DFT code, 2 runs (81 atoms): 28 to 31 s each on one H100.", "PBEsol relaxation of a bulk metal in the DFT code (1 atoms): 7 s on 8 vCPUs (AMD EPYC).", "PBEsol relaxation of a clean slab, 2 runs (80 atoms): 21 to 359 s each on 16 vCPUs (AMD EPYC).", "PBEsol single point of a clean slab, with the search for lower states, in the DFT code (80 atoms): 288 s on 16 vCPUs (AMD EPYC).", "PBEsol states of a free atom in the DFT code (1 atoms): 39 s on 8 vCPUs (AMD EPYC).", "PBEsol points that settle a minimum, and its search for lower states, in the DFT code (81 atoms): 32 s on one H100.", "PBEsol points that settle a saddle, and its search for lower states, in the DFT code (81 atoms): 34 s on one H100.", "RPBE relaxation of a bulk metal in the DFT code (1 atoms): 8 s on 8 vCPUs (AMD EPYC).", "RPBE relaxation of a clean slab, 2 runs (80 atoms): 20 to 306 s each on 16 vCPUs (AMD EPYC).", "RPBE single point of a clean slab, with the search for lower states, in the DFT code (80 atoms): 298 s on 16 vCPUs (AMD EPYC).", "RPBE states of a free atom in the DFT code (1 atoms): 31 s on 8 vCPUs (AMD EPYC).", "RPBE points that settle a minimum, and its search for lower states, in the DFT code (81 atoms): 36 s on one H100.", "RPBE points that settle a saddle, and its search for lower states, in the DFT code (81 atoms): 33 s on one H100."]}